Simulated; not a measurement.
{"formula": "Ni3Ge2", "space_group": "Pnma", "property": "relaxed structure and formation energy", "method": {"name": "r²SCAN", "program": "dft", "known_error": "On alloys and other crystals with few anions or none in our tests, it missed measured formation enthalpies by 0.05 eV per atom and volumes by 1.5% on average. Its competing phases and elements may have used any of our builds. Put on one zero, their energies agreed within 0.13 meV per atom in nine of ten, but about one magnetic run in fifty ended in another state."}, "notes": ["A learned potential took the relaxation's first steps, and DFT finished it. No distortion of lower symmetry was looked for, except any that an order of spins or orbitals brings, so the crystal may be unstable against one.", "The hull is built from a list of measured and predicted phases of these elements, in the same method. Most of those were relaxed by a learned potential and then loosely by DFT, which in a few left the potential's cell as it was.", "In our tests the cohesive energies of 22 transition metals missed by 0.4 eV per atom on average, and a compound carries its elements' errors in proportion.", "The states at the Fermi level are averaged over about 0.1 eV.", "A label such as Ni1 counts that element's sites, in the structure's order.", "The formation energy is relative to ferromagnetic fcc Ni and diamond Ge."], "structure": {"cell": {"a": 6.616, "b": 4.932, "c": 7.658}, "sites": [["Ni", "4c", 0.0902, 0.25, 0.1316], ["Ni", "8d", 0.2472, 0.0004, 0.8796], ["Ge", "4c", 0.4067, 0.25, 0.6368], ["Ge", "4c", 0.4394, 0.25, 0.0941]], "relaxed_in": "r²SCAN", "before_relaxation": {"source": "a guess, made by putting other elements into another crystal's structure, and relaxing or resizing it with learned potentials", "space_group": "Pnma", "cell": {"a": 6.606, "b": 4.946, "c": 7.641}, "sites": [["Ni", "4c", 0.0894, 0.25, 0.1299], ["Ni", "8d", 0.2476, 0.0008, 0.8787], ["Ge", "4c", 0.4067, 0.25, 0.6376], ["Ge", "4c", 0.4389, 0.25, 0.0954]]}}, "values": {"formation_energy_eV_per_atom": -0.271, "energy_above_hull_meV_per_atom": 0, "cohesive_energy_eV_per_atom": 4.61, "band_gap_eV": 0.0, "states_at_fermi_level_per_eV_per_atom": 0.56, "unenhanced_sommerfeld_coefficient_mJ_per_K2_per_mol_of_atoms": 1.33, "density_g_per_cm3": 8.54, "volume_Å3_per_atom": 12.49, "magnetic_order": "none", "dimensions_of_bonding": 3, "is_polar": false, "nearest_neighbours_Å": {"Ni–Ge": 2.33}, "neighbours": {"Ni1": "5 Ge (2 at 2.33, 1 at 2.39 and 2 at 2.47 Å) and 6 Ni (4 at 2.51 and 2 at 2.55 Å)", "Ni2": "6 Ge at 2.41 to 2.80 Å and 5 Ni at 2.46 to 2.55 Å", "Ge1": "9 Ni at 2.39 to 2.57 Å", "Ge2": "8 Ni (6 at 2.33 to 2.42 and 2 at 2.80 Å)"}, "shortest_distances_of_other_pairs_Å": {"Ge–Ge": 2.97}, "lowest_mixture_of_other_formulas": [{"formula": "Ni5Ge3", "space_group": "C2/c", "share_of_atoms": 0.8, "formation_energy_eV_per_atom": -0.27, "structure_is_from": "the Materials Project"}, {"formula": "NiGe", "space_group": "Pnma", "share_of_atoms": 0.2, "formation_energy_eV_per_atom": -0.263, "structure_is_from": "the Materials Project"}], "energy_above_that_mixture_meV_per_atom": -2}, "notes_on_the_results": {"notes": ["Learned potentials relaxed some other structures of this formula and put them higher, and DFT didn't calculate them, so one may still be lower. Of those with another symmetry than this one, the nearest is in space group Cmcm, and is estimated to lie about 30 meV per atom higher.", "The relaxed crystal is itself among the listed phases, one built by analogy with a form of Ni₃Sn₂.", "No lower state came from starting with parallel or opposed spins."]}, "run_times": {"relaxation_and_ground_state": ["The learned potential PET-OMat, first guess at the structure, which DFT may not use (20 atoms): 9 s on 4 vCPUs (Intel Xeon).", "r²SCAN single point, 2 runs (20 atoms): 18 s (144 k-points, light settings) and 37 s (54 k-points, spin-polarised) on 4 vCPUs.", "r²SCAN single point, 9 runs (20 atoms): from 12 s to 23 s (both of those: 144 k-points, spin-polarised, light settings) on 16 vCPUs (AMD EPYC), summing to 2.8 min.", "r²SCAN relaxation, 2 runs (20 atoms): 19 s (160 k-points, 6 steps) and 21 s (360 k-points, 4 steps) on 16 vCPUs (AMD EPYC).", "r²SCAN single point with band energies (20 atoms, 200 k-points, bands at 176 k-points): 24 s on 16 vCPUs (AMD EPYC).", "Together these used 66 vCPU-minutes."]}}